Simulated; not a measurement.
{"formula": "As2S3", "space_group": "P2_1/c", "property": "relaxed structure and ground state", "method": {"name": "MS2", "program": "VASP 6.6.1", "in_general": "The crystal is relaxed with density functional theory in VASP, a plane-wave PAW code, using MS2, a meta-GGA functional, with spin. DFT starts from a learned potential's guess (PET-MAD or PET-OMat) where that lies near the starting structure, and from the starting structure too where the guess goes far. A few collinear magnetic orders are tried wherever a moment survives, and the relaxation keeps the starting symmetry unless such an order lowers it. All this is at 0 K, for perfectly ordered crystals, without zero-point energy, spin–orbit coupling, a Hubbard U or long-range dispersion forces. VASP gives the energies, forces and stresses, and our own optimiser moves the atoms and the cell, with the stress corrected for the finite cutoff. In our tests, runs on one structure settled in states up to 0.17 eV per atom apart, and volumes were up to 8% too small."}, "caution": "Some of these results are doubtful; see the notes after them.", "values": {"volume_Å3_per_atom": 26.1, "density_g_per_cm3": 3.13, "formation_energy_eV_per_atom": -0.185, "band_gap_eV": 2.52, "least_direct_gap_eV": 2.67, "magnetic_order": "none"}, "structure": {"cell": {"a": 4.482, "b": 10.354, "c": 12.083, "beta": 111.41}, "sites": [["As", "4e", 0.0897, 0.311, 0.2341], ["As", "4e", 0.3757, 0.1792, 0.0203], ["S", "4e", 0.0458, 0.7205, 0.1197], ["S", "4e", 0.1735, 0.1202, 0.1596], ["S", "4e", 0.3889, 0.6336, 0.9026]], "relaxed_in": "MS2", "starting_structure": "a measured one from the Crystallography Open Database", "before_relaxation": {"space_group": "P2_1/c", "cell": {"a": 4.256, "b": 9.577, "c": 12.191, "beta": 109.75}, "sites": [["As", "4e", 0.098, 0.3083, 0.2353], ["As", "4e", 0.374, 0.1788, 0.0132], ["S", "4e", 0.0634, 0.7065, 0.1223], ["S", "4e", 0.1627, 0.1028, 0.1526], ["S", "4e", 0.3934, 0.6213, 0.9015]]}}, "measured": ["Measured at an unlisted temperature: a = 4.256 Å, b = 9.577 Å, c = 12.191 Å and β = 109.75° (Mullen and Nowacki, Zeitschrift für Kristallographie 136, 48, 1972; COD 9008211). The relaxed volume is 11.6% larger. In the measured cell, the relaxed fractional coordinates put every atom within 0.19 Å of its measured place."], "notes_on_the_results": {"notes": ["Relaxed As₂S₃: space group P2_1/c, 20 atoms in the primitive cell, 26.10 Å³ per atom, 3.13 g/cm³", "Neighbours: As1 has 3 S (1 at 2.25, 1 at 2.26 and 1 at 2.27 Å) [AsS₃ trigonal pyramid]. As2 has 3 S (1 at 2.24 and 2 at 2.27 Å) [AsS₃ trigonal pyramid]. S1 has 2 As at 2.27 Å (90° apart). S2 has 2 As at 2.26 and 2.27 Å (103° apart). S3 has 2 As at 2.24 and 2.25 Å (105° apart).", "The strongest bonds, judged by their lengths, form layers, and the shortest contact between those is S–S at 3.53 Å.", "DFT ends in this structure from a learned potential's guess. From the starting structure it ends in a similar one, which isn't clearly lower.", "Formation energy: −0.185 eV per atom, from grey As (space group R-3m) and orthorhombic S₈ (space group Fddd).", "Magnetism: no moments survive from a start with parallel spins.", "Band gap (MS2): 2.52 eV, indirect, from a point near k = (0.42, 0, 0.02) to Γ. The least direct gap is 2.67 eV, at Γ. Here k is in the reciprocal axes of the conventional cell."]}, "run_times": {"this_calculation": ["VASP, MS2 single point, 2 runs (20 atoms, spin-polarised, light settings): 5.6 min (8 k-points) and 6.6 min (12 k-points) on 4 vCPUs (Intel Xeon).", "The learned potential PET-OMat, finite-difference Hessian to precondition DFT's relaxation, 6 runs (20 atoms): 8 to 12 s each on 4 vCPUs, summing to 59 s.", "VASP, MS2 relaxation, 6 runs (20 atoms): from 3.7 min (6 k-points, 4 steps) to 21 min (8 k-points, 15 steps) on 16 vCPUs, summing to 88 min.", "VASP, MS2 single point with band energies (20 atoms, 20 k-points, bands at 105 k-points): 12 min on 16 vCPUs (AMD EPYC).", "Together these used 28 vCPU-hours."]}}